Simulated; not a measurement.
{"formula": "AgMgInSe3", "space_group": "Cm", "property": "surface energy and band edges", "of": {"face": "(0 1 0)", "termination": "AgMgInSe3, with AgMgInSe3 at 2.12 Å beneath it as cut"}, "method": {"name": "r²SCAN+rVV10 on a slab, with HSE06 for the band edges that are marked so", "program": "dft", "known_error": "In our tests on ten faces, ionisation energies were on average 0.4 eV off in HSE06 and 0.8 in r²SCAN, and up to 1.1 and 1.7 too low (MgO), and seven faces' affinities 0.3 and 0.4 eV off on average, and up to 0.9 and 1.2; the surface energy is untested."}, "notes": ["The cut breaks 2.6 Ag–Se (2.63 Å), 2.6 In–Se (2.64 Å) and 2.6 Mg–Se (2.56 Å) bonds per nm², for the two new faces together.", "The slab is bare and stoichiometric. A learned potential (PET-OMat) chose its cut and starting positions, from which r²SCAN+rVV10 relaxed it, with its middle held. A reconstruction may have been missed.", "The remaining notes are on the crystal's structure and ground state.", "r²SCAN+rVV10 puts Cu's and Ag's filled d levels too high, so such a compound's gap is typically 0.6 to 1.1 eV too narrow, and can close."], "structure": {"cell": {"a": 14.105, "b": 4.231, "c": 6.042, "beta": 115.62}, "sites": [["Ag", "2a", 0, 0, 0], ["Mg", "2a", 0.3367, 0, 0.3397], ["In", "2a", 0.6652, 0, 0.652], ["Se", "2a", 0.1716, 0, 0.9194], ["Se", "2a", 0.4973, 0, 0.2547], ["Se", "2a", 0.8312, 0, 0.5721]], "relaxed_in": "r²SCAN+rVV10", "starting_structure": "a calculated one, made by putting other elements into a structure from the Materials Project or the Crystallography Open Database and relaxing it with the learned potential PET-OMat", "slab": {"atoms": 48, "thickness_A": 16.9, "surface_cell": {"a": 6.04, "b": 12.72, "gamma": 90.3}}}, "values": {"surface_energy_J_per_m2": 0.49, "ionisation_energy_eV": 5.47, "electron_affinity_eV": 4.81, "ionisation_energy_hse06_eV": 5.83, "electron_affinity_hse06_eV": 4.62, "gap_at_face_eV": 0.66, "tensile_surface_stress_averaged_over_directions_N_per_m": 0.5, "outer_atoms_move_out_from_slab_middle_A": {"In": -0.54, "Se": {"least": 0.08, "greatest": 0.5}, "Ag": -0.66, "Mg": -0.51}}, "ground_state": {"method": "r²SCAN+rVV10", "program": "dft", "energy_above_hull_meV_per_atom": 26, "magnetic_order": "none"}, "run_times": {"this_property": ["The learned potential PET-OMat, first guess at the structure, which DFT may not use (6 atoms): 8 s on 4 vCPUs (Intel Xeon).", "The learned potential PET-OMat, screening and relaxations of candidate slabs, 5 runs (at most 128 atoms): from 30 s (1 face) to 3.2 min (15 faces) on 16 vCPUs, summing to 6.1 min.", "r²SCAN+rVV10 relaxation in a fixed cell, 2 runs (8 k-points, cell with vacuum, 6 steps): 45 s (30 atoms) and 99 s (48 atoms) on 16 vCPUs (AMD EPYC).", "r²SCAN+rVV10 single point, 28 runs: from 13 s (6 atoms, 240 k-points) to 6.6 min (72 atoms, 45 k-points, cell with vacuum) on 16 vCPUs (AMD EPYC), summing to 42 min.", "r²SCAN+rVV10 single point, 4 runs (6 atoms): from 21 s to 25 s (both of those: 196 k-points) on 4 vCPUs (AMD EPYC), summing to 93 s.", "r²SCAN+rVV10 single point with band energies (48 atoms, 15 k-points, bands at 17 k-points, cell with vacuum): 3.0 min on 16 vCPUs (AMD EPYC).", "r²SCAN+rVV10 single point with band energies (6 atoms, 135 k-points, bands at 1 k-point): 16 s on 4 vCPUs (AMD EPYC).", "HSE06 single point with band energies (6 atoms, 135 k-points, bands at 1 k-point): 39 s on 16 vCPUs (AMD EPYC).", "HSE06 single point (30 atoms, 6 k-points, cell with vacuum): 14 min on 16 vCPUs (AMD EPYC).", "Together these used 18 vCPU-hours.", "These runs were for 8 cuts of its faces together."]}}